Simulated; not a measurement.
{"formula": "Ta4InC2As", "space_group": "P-6m2", "property": "plasma frequency and Fermi velocity", "method": {"name": "r²SCAN", "program": "The DFT code and BoltzTraP2 26.3.1", "known_error": "In our tests on 28 metals, its plasma frequencies missed the measured ones by 13% in the median and were mostly too high, most of all in the magnets Fe and FeSn, at 1.7 and 2.6 times the measured."}, "notes": ["BoltzTraP2 interpolated the bands from 924 irreducible k-points. The sums over the Fermi surface are at 300 K, without spin–orbit coupling. The plasma frequency is Drude's, unscreened. All electrons are taken to have one mean free path λ, which isn't calculated. Correlations that make electrons heavier are left out."], "values": {"plasma_frequency_eV": 4.54, "rms_fermi_velocity_1e5_m_per_s": 5.39, "resistivity_times_mean_free_path_1e-16_ohm_m2": 14.5, "lowest_plasma_frequency_eV": 2.74, "highest_plasma_frequency_eV": 5.21, "resistivity_times_mean_free_path_along_best_axis_1e-16_ohm_m2": 11.4, "resistivity_times_mean_free_path_along_worst_axis_1e-16_ohm_m2": 32.1}, "structure": {"cell": {"a": 3.249, "c": 13.042}, "sites": [["Ta", "2g", 0, 0, 0.3579], ["Ta", "2h", "1/3", "2/3", 0.1813], ["In", "1a", 0, 0, 0], ["C", "2i", "2/3", "1/3", 0.2672], ["As", "1d", "1/3", "2/3", 0.5]], "relaxed_in": "r²SCAN", "starting_structure": "a calculated one from the Open Quantum Materials Database"}, "ground_state": {"method": "r²SCAN", "program": "dft", "energy_above_hull_meV_per_atom": 69, "magnetic_order": "none"}, "notes_on_the_results": {"notes": ["The plasma frequency is 5.21 eV in the ab plane and 2.74 along c, with a root mean square of 4.54. On their own k-mesh, these sums have 0.40 states per eV and atom at the Fermi level.", "The resistivity times λ is 11.4 × 10⁻¹⁶ Ω m² in the ab plane and 32.1 along c, with a harmonic mean of 14.5."]}, "run_times": {"this_property": ["r²SCAN single point with band energies, 2 runs (8 atoms, 432 k-points): 19 s (bands at 72 k-points) and 35 s (bands at 132 k-points) on 4 vCPUs (Intel Xeon).", "r²SCAN single point with band energies, 5 runs (8 atoms, 432 k-points): from 10 s (bands at 320 k-points) to 19 s (bands at 924 k-points) on 16 vCPUs (AMD EPYC), summing to 72 s.", "BoltzTraP2, band interpolation and Boltzmann transport, 4 runs (8 atoms): from 6 s (4 bands, 132 irreducible k-points) to 13 s (4 bands, 924 irreducible k-points) on 4 vCPUs (AMD EPYC), summing to 34 s.", "Together these used 25 vCPU-minutes."]}}